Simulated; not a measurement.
{"formula": "Ag2ZnSnTe3S", "space_group": "Cm", "property": "lattice thermal conductivity", "of": {"temperature_K": 300}, "method": {"name": "the phonons' Boltzmann equation with three-phonon, four-phonon and isotope scattering but none by electrons, and wave-like tunnelling between branches, on forces from r²SCAN+rVV10", "program": "The DFT code, phono3py 4.13 and FourPhonon 1.3, with our own scripts for the force constants", "known_error": "In our test of r²SCAN near 300 K on 7 crystals with such strongly damped phonons, it was typically a factor of 1.4 from the measured value, and mostly too low. None of those was a metal or a magnet, or held hydrogen."}, "notes": ["Te and S are ordered here on sites with like surroundings, over which a real sample may mix them at random. The conductivity is the ordered model's. Scattering by disorder is left out, so the disordered alloy's may be several times lower, above all where it mixes unlike masses.", "The conductivity is a mean over directions, for the perfect lattice as it is at 0 K, whether or not that survives to this temperature.", "The force constants were fitted to the forces in 178 randomly displaced supercells, without the long-range forces of Born charges, which need a gap.", "The strongest bonds set the cubic forces' share, which says little of a loosely held atom.", "The carriers' medians are weighted by the heat that each mode carries, and that of the free path needn't be the product of the other two. These medians follow whichever modes still carry the heat, so more scattering can raise them.", "Branches are counted from the lowest at each wavevector.", "The phonons' mesh has 1,458 wavevectors, and a listed mode's share of the heat is that of all its equivalent wavevectors together. The modes nearest Γ also stand for the longer waves that the mesh misses, so their shares, and those of the lowest frequencies, depend on the mesh. The four-phonon rates are sampled at random, so the lifetime and share of a mode that is scattered mostly that way can be far off.", "Tunnelling between branches is in the conductivity, and is left out of the shares of the heat and of the medians.", "An element's sites are numbered in the order in which the structure lists them.", "The heat capacity and the diffusivity too are the vibrations' alone.", "The supercells' electrons are smeared by 0.2 eV, which weakens any anomaly that comes from the Fermi surface.", "Wavevectors q are in the reciprocal axes of the conventional cell.", "The values leave out spin–orbit coupling.", "The remaining notes are on the crystal's structure and ground state.", "r²SCAN+rVV10 puts Cu's and Ag's filled d levels too high, so such a compound's gap is typically 0.6 to 1.1 eV too narrow, and can close."], "caution": "Some of these results are doubtful; see the notes after them.", "values": {"conductivity_W_per_m_K": 0.98, "conductivity_by_axis_W_per_m_K": {"a": 1.2, "b": 1.0, "c": 0.9}, "principal_conductivities_W_per_m_K": [0.76, 1.0, 1.2], "isotopically_pure_conductivity_W_per_m_K": 0.99, "conductivity_in_100_nm_grains_W_per_m_K": 0.72, "conductivity_by_axis_within_one_100_nm_grain_W_per_m_K": {"a": 0.9, "b": 0.76, "c": 0.63}, "frequency_below_which_heat_is_carried_in_100_nm_grains_cm-1": {"50%": 35, "90%": 77}, "percent_of_heat_by_the_lowest_three_branches_in_100_nm_grains": 50, "lattice_thermal_diffusivity_mm2_per_s": 0.72, "isochoric_heat_capacity_MJ_per_m3_K": 1.37, "heat_carriers": {"median_free_path_nm": 18, "median_speed_km_per_s": 1.4, "median_lifetime_ps": 14, "percent_of_heat_capacity_that_carries_half_the_heat": 0.77}, "frequency_below_which_heat_is_carried_cm-1": {"50%": 23, "90%": 70}, "percent_of_heat_by_frequency_cm-1": {"0 to 10": 16, "10 to 20": 27, "20 to 30": 16, "30 to 40": 10, "40 to 50": 9, "50 to 60": 8, "60 to 70": 4, "70 to 80": 4, "80 to 90": 3, "over 90": 3}, "percent_of_heat_by_branch": {"1": 22, "2": 25, "3": 16, "4": 5, "5": 5, "6": 4, "7 to 24": 22}, "modes_that_carry_the_most_heat": [{"branch": 1, "at": "q = (1/9, 1/9, −1/9)", "equivalent_wavevectors": 4, "frequency_cm-1": 10, "speed_km_per_s": 1.7, "lifetime_ps": 91, "percent_of_heat": 2.2}, {"branch": 3, "at": "q = (0, 0, 1/9)", "equivalent_wavevectors": 2, "frequency_cm-1": 19, "speed_km_per_s": 3.3, "lifetime_ps": 38, "percent_of_heat": 2.2}, {"branch": 1, "at": "q = (1/9, 1/9, 0)", "equivalent_wavevectors": 4, "frequency_cm-1": 10, "speed_km_per_s": 1.7, "lifetime_ps": 84, "percent_of_heat": 2.1}, {"branch": 2, "at": "q = (0, 1/9, 0)", "equivalent_wavevectors": 2, "frequency_cm-1": 8, "speed_km_per_s": 1.8, "lifetime_ps": 150, "percent_of_heat": 2.1}, {"branch": 3, "at": "q = (0, 1/9, 0)", "equivalent_wavevectors": 2, "frequency_cm-1": 15, "speed_km_per_s": 3.4, "lifetime_ps": 40, "percent_of_heat": 2.0}, {"branch": 1, "at": "q = (1/9, 0, −1/9)", "equivalent_wavevectors": 2, "frequency_cm-1": 7, "speed_km_per_s": 1.4, "lifetime_ps": 180, "percent_of_heat": 2.0}, {"branch": 3, "at": "q = (1/9, 1/9, 0)", "equivalent_wavevectors": 4, "frequency_cm-1": 22, "speed_km_per_s": 3.1, "lifetime_ps": 23, "percent_of_heat": 1.9}, {"branch": 3, "at": "q = (1/9, 0, 0)", "equivalent_wavevectors": 2, "frequency_cm-1": 19, "speed_km_per_s": 3.3, "lifetime_ps": 32, "percent_of_heat": 1.9}], "heat_capacity_weighted_anharmonic_linewidth_percent_of_frequency": 5.0, "cubic_forces_at_classical_thermal_displacements_percent_of_harmonic": 24, "four_phonon_percent_of_heat_carrying_phonons_scattering": 28, "tunnelling_percent_of_conductivity": 10}, "structure": {"cell": {"a": 8.418, "b": 8.656, "c": 7.628, "beta": 123.26}, "sites": [["Ag", "4b", 0, 0.2216, 0], ["Zn", "2a", 0.4659, 0, 0.4602], ["Sn", "2a", 0.9992, 0, 0.4731], ["Te", "2a", 0.6027, 0, 0.2151], ["Te", "4b", 0.1098, 0.262, 0.721], ["S", "2a", 0.1317, 0, 0.2521]], "relaxed_in": "r²SCAN+rVV10", "starting_structure": "a calculated one from the Open Quantum Materials Database"}, "ground_state": {"method": "r²SCAN+rVV10", "program": "dft", "energy_above_hull_meV_per_atom": 100, "magnetic_order": "none"}, "notes_on_the_results": {"notes": ["The direction of the lowest principal value lies 2° from the normal to a and b.", "In r²SCAN+rVV10 the crystal has no gap, or one of under 0.1 eV. Heat that electrons carry, which is most of a good metal's, is left out, and so is their scattering of phonons. In our test, InAs, InSb and black phosphorus, whose calculated gaps are under 0.1 eV, came within 13% of their measured conductivities. Cu, TiC and θ-TaN came within 15% of the lattice's part in published calculations that have that scattering, but W was 4 times as high. Al was about 2 to 3.5 times as high as published even without it. TiN, HfN, TaC and NbC, which were checked for their high values, were 4 to 9 times as high as published lattice parts.", "The conductivity would be 40% higher without four-phonon scattering, and unchanged in the relaxation-time approximation.", "Our own correction for the longest sound waves, which phono3py's mesh samples poorly, gives 12% of the conductivity.", "The grains' walls are taken to scatter every phonon. The conductivity in grains includes 0.10 W/(m K) of tunnelling, which was calculated again with the walls' scattering added to the modes' widths. The values by axis within one grain include tunnelling.", "Tunnelling isn't calculated again for the mean values without four-phonon scattering and with one isotope of each element, but is held at 0.10 W/(m K).", "By the fitted force constants, the lowest optical mode at Γ is 29 cm⁻¹, moving the atoms mostly along a, with 33% of its kinetic energy on Te (20% on Te1 and 12% on Te2), 32% on Ag, 18% on Sn and 14% on Zn; and the lowest mode of the waves that double the cell, at q = (1, 0, 1/2), is 17 cm⁻¹, moving the atoms mostly along a, with 57% of its kinetic energy on Ag and 43% on Te (43% on Te2). Under 40 cm⁻¹ the fit can be off by tens of cm⁻¹, and can hide a weak instability. A mode can be low because its atoms are heavy, so these shares needn't show which atom is held most loosely.", "At 300 K its phonons are strongly damped. Heat then also shifts their frequencies, which is left out, and can change the value by a third or more.", "A separate calculation of its harmonic spectrum, by frozen waves, found no imaginary mode at its own wavevectors."]}, "run_times": {"this_property": ["Drawing of randomly displaced supercells: 1 s on 4 vCPUs (AMD EPYC).", "r²SCAN+rVV10 single point, 182 runs: from 9 s (32 atoms, 16 k-points) to 95 s (40 atoms, 60 k-points) on 16 vCPUs (AMD EPYC), summing to 77 min.", "phono3py and FourPhonon, phonon Boltzmann transport with three-phonon scattering and randomly sampled four-phonon processes, after a fit of force constants to given forces (8 atoms, 1,458 three-phonon q-points): 6.1 min on 16 vCPUs (AMD EPYC).", "Together these used 22 vCPU-hours."]}}